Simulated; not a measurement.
{"formula": "ZrNi4Zn8", "space_group": "I4/mmm", "property": "Bader charges", "method": {"name": "r²SCAN, with Bader's analysis of the density", "program": "our DFT code", "known_error": "In our tests on over 100 crystals, our DFT code's and VASP's mean charges of an element differed by 0.01 e in the median, and by about 0.3 e at most, in perchlorates, where our DFT code's match a calculation with all the electrons."}, "notes": ["Sites are numbered by element in the order of the structure's list, and are given only where an element's atoms differ by 0.05 e or more.", "A Bader charge is not an oxidation state: in a salt it's usually smaller, and in an alloy it also counts how the atoms share the space.", "Our own script averages the atoms' charges, and gives any maximum of the density on a bond between two like atoms of a non-metal or metalloid to those atoms.", "Electrons between the atoms, as in an electride, count as an atom's unless the density has a maximum there."], "values": {"mean_charges_e": {"Zr": 1.59, "Ni": -0.43, "Zn": 0.02}, "charges_of_unlike_sites_e": {"Zn1": 0.05, "Zn2": -0.01}, "mean_basin_volumes_Å3": {"Zr": 15.0, "Ni": 12.9, "Zn": 13.3}}, "structure": {"cell": {"a": 8.354, "c": 4.95}, "sites": [["Zr", "2a", 0, 0, 0], ["Ni", "8f", 0.25, 0.25, 0.25], ["Zn", "8i", 0.3405, 0, 0], ["Zn", "8j", 0.2818, 0.5, 0]], "relaxed_in": "r²SCAN", "starting_structure": "a calculated one from the Alexandria database"}, "ground_state": {"method": "r²SCAN", "program": "our DFT code", "energy_above_hull_meV_per_atom": 10, "magnetic_order": "none"}, "run_times": {"this_property": ["Our DFT code, r²SCAN single point with Bader charges (13 atoms, 500 k-points): 42 s on 4 vCPUs (AMD EPYC)."]}}